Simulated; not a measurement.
{"formula": "Tl2CeTmSe4", "space_group": "P2/m", "property": "effective masses", "method": {"name": "r²SCAN+rVV10 without spin–orbit coupling or phonons, as the bare bands' conductivity masses, averaged over each edge's carriers at 300 K", "program": "Our DFT code and BoltzTraP2 26.3.1"}, "notes": ["A carrier's mass is the harmonic mean over directions.", "The distance to the next band is the least at one k-point, among the states within 0.1 eV of the edge.", "A density-of-states mass is that of one band with both spins which would hold as many carriers.", "Spin–orbit coupling on its heavy atoms can change the masses markedly.", "Real 4f levels, which are left out, can lie within the gap, and then take the place of a band edge.", "The moments are held in their order, which a real crystal may have lost at 300 K. Another order, even of nearly the same energy, can halve or double a heavy mass.", "Values are capped at 50 mₑ. A heavier mass is only rough, and the interpolation's noise can make it far too light.", "Coordinates of k are in the reciprocal axes of the conventional cell.", "The remaining notes are on the crystal's structure and ground state.", "Tm is calculated as trivalent, with its 4f electrons held in the core, so their moment and levels are left out. Its PAW file is pslibrary's, regenerated with an added f projector that was set by agreement with VASP.", "r²SCAN leaves the 4f electron of trivalent Ce at the Fermi level, which can make an insulator a metal. A partly filled 4f shell has several states in r²SCAN, and a calculation can end in one that is up to 0.1 eV per atom above the lowest. Tm's empty 4f level may really lie below the conduction band, and narrow the gap.", "The ground state leaves out spin–orbit coupling, which may narrow or close its gap.", "r²SCAN+rVV10 can choose the wrong magnetic order, or give one to a crystal that really has none."], "caution": "Some of these results are doubtful; see the notes after them.", "values": {"electron_mass_mₑ": 5.8, "electron_masses_by_direction_mₑ": {"along b": 4.7, "at 2° from c": 5.5, "at 2° from the normal to the bc plane": 8.0}, "electron_density_of_states_mass_mₑ": 6.9, "effective_density_of_conduction_states_at_300_K_per_cm3": 4.5e+20, "conduction_bottom_at": "near k = (0.5, 0.28, −0.5)", "distance_to_the_next_conduction_band_of_its_spin_eV": 0.0, "distance_to_the_conduction_bottom_of_the_other_spin_eV": 0.15, "hole_mass_mₑ": "over 50", "hole_masses_by_direction_mₑ": {"along b": 24, "at 13° from the normal to the ab plane": "over 50", "at 13° from a": "over 50"}, "hole_density_of_states_mass_mₑ": 14, "effective_density_of_valence_states_at_300_K_per_cm3": 1.3e+21, "valence_top_at": "zone-boundary point k = (0.5, 0.5, 0)", "distance_to_the_next_valence_band_of_its_spin_eV": 0.54, "distance_to_the_valence_top_of_the_other_spin_eV": 0.53}, "structure": {"cell": {"a": 7.292, "b": 4.197, "c": 8.034, "beta": 107.45}, "sites": [["Tl", "1a", 0, 0, 0], ["Tl", "1e", 0.5, 0.5, 0], ["Ce", "1f", 0, 0.5, 0.5], ["Tm", "1g", 0.5, 0, 0.5], ["Se", "2m", 0.2495, 0, 0.7102], ["Se", "2n", 0.277, 0.5, 0.2952]], "relaxed_in": "r²SCAN+rVV10", "starting_structure": "a calculated one from the Alexandria database"}, "ground_state": {"method": "r²SCAN+rVV10", "program": "our DFT code", "energy_above_hull_meV_per_atom": 10, "magnetic_order_without_the_4f_moments_of_Tm": "ferromagnetic", "kind_of_order_is_decided_in_this_method": false}, "notes_on_the_results": {"notes": ["Holes, whose edge lies at the zone-boundary point k = (0.5, 0.5, 0): 24.1 mₑ along b, 180 at 13° from the normal to the ab plane and 360 at 13° from a, with a harmonic mean of 60. Their density-of-states mass, that of one band with both spins which would hold as many carriers as all their valleys do, is 13.7 mₑ. At the edge's own wavevector, the next band of its spin lies 1.19 eV lower. Among the states within 0.1 eV of the edge, that vertical distance falls to about 0.54 eV. The other spin's edge lies about 0.53 eV lower.", "HSE06 puts the conduction bottom at zone-boundary point k = (0.5, 0.5, −0.5), so the electrons' masses may differ from these.", "HSE06 puts the valence top at zone-boundary point k = (0, 0, 0.5), so the holes' masses may differ from these.", "The gap of these bands, 0.88 eV, is well under HSE06's, 1.77, so their edges may be other states than the real ones, or have other shapes.", "The conduction band may be cerium's 4f, which r²SCAN misplaces.", "The remaining notes are on the crystal's structure and ground state.", "The magnetic order is undecided, since the states that were compared may fill their orbitals differently.", "Beside the open 4f shell of trivalent Ce, the gap in r²SCAN+rVV10 usually opens at the 4f levels, and one of this size was typically a third of HSE06's in our tests."], "on_the_method": {"known_error": "We have no test on magnets or on bands as narrow as its electrons' and holes', whose masses depend strongly on the functional, and whose real carriers often hop as small polarons."}}, "run_times": {"this_property": ["Our DFT code, r²SCAN+rVV10 single point with band energies, 8 runs (8 atoms, 168 k-points, spin-polarised): from 29 s (bands at 26 k-points) to 2.1 min (bands at 320 k-points) on 16 vCPUs, summing to 12 min.", "BoltzTraP2, band interpolation and Boltzmann transport (8 atoms, 10 bands, 621 irreducible k-points): 34 s on 4 vCPUs (AMD EPYC).", "Together these used 3.2 vCPU-hours."]}}